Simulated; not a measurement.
{"formula": "Sn3N4", "space_group": "Fd-3m", "property": "relaxed structure and ground state", "method": {"name": "LAK", "program": "VASP 6.6.1", "in_general": "The crystal is relaxed with density functional theory in VASP, a plane-wave PAW code, using LAK, a meta-GGA functional, with spin. DFT starts from a learned potential's guess (PET-MAD or PET-OMat) where that lies near the starting structure, and from the starting structure too where the guess goes far. A few collinear magnetic orders are tried wherever a moment survives, and the relaxation keeps the starting symmetry unless such an order lowers it. All this is at 0 K, for perfectly ordered crystals, without zero-point energy, spin–orbit coupling, a Hubbard U or long-range dispersion forces. VASP gives the energies, forces and stresses, and our own optimiser moves the atoms and the cell, with the stress corrected for the finite cutoff."}, "values": {"volume_Å3_per_atom": 13.5, "density_g_per_cm3": 7.24, "formation_energy_eV_per_atom": 0.125, "band_gap_eV": 1.04, "least_direct_gap_eV": 1.04, "magnetic_order": "none"}, "structure": {"origin_choice": 2, "cell": {"a": 9.109}, "sites": [["Sn", "8a", 0.125, 0.125, 0.125], ["Sn", "16d", 0.5, 0.5, 0.5], ["N", "32e", 0.2591, 0.2591, 0.2591]], "relaxed_in": "LAK", "starting_structure": "a calculated one from the Materials Project", "before_relaxation": {"space_group": "Fd-3m", "origin_choice": 2, "cell": {"a": 9.048}, "sites": [["Sn", "8a", 0.125, 0.125, 0.125], ["Sn", "16d", 0.5, 0.5, 0.5], ["N", "32e", 0.259, 0.259, 0.259]]}}, "notes_on_the_results": {"notes": ["Relaxed Sn₃N₄: space group Fd-3m, 14 atoms in the primitive cell, 13.50 Å³ per atom, 7.24 g/cm³", "Neighbours: Sn1 has 4 N at 2.12 Å [SnN₄ tetrahedron]. Sn2 has 6 N at 2.20 Å [SnN₆ octahedron, angles 86 to 94°]. N has 4 Sn (1 at 2.12 and 3 at 2.20 Å). The shortest Sn–Sn distance is 3.22 Å.", "Formation energy: 0.125 eV per atom, from grey Sn (space group Fd-3m) and N₂ molecules.", "Magnetism: no moments survive from a start with parallel spins.", "Band gap (LAK): 1.04 eV, direct, at Γ."]}, "run_times": {"this_calculation": ["VASP, LAK single point, 2 runs (14 atoms): 3.6 min (5×5×5 k-mesh) and 3.9 min (3×3×3 k-mesh, spin-polarised, light settings) on 4 vCPUs (Intel Xeon).", "The learned potential PET-OMat, finite-difference Hessian to precondition DFT's relaxation (14 atoms): 13 s on 4 vCPUs (AMD EPYC).", "VASP, LAK relaxation (14 atoms, 3×3×3 k-mesh, 3 steps): 4.3 min on 4 vCPUs (Intel Xeon).", "VASP, LAK single point with band energies (14 atoms, 4×4×4 k-mesh, bands at 41 k-points): 12 min on 4 vCPUs (AMD EPYC).", "Together these used 97 vCPU-minutes."]}}